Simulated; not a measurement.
{"formula": "MnFeP2", "space_group": "Pmc2_1", "property": "magnetic moments under pressure", "method": {"name": "r²SCAN, from cells of slightly less and more volume with the shape and atoms relaxed, at 0 K", "program": "dft", "known_error": "In our tests of r²SCAN on three strongly magnetic metals, the net moment's fall with pressure was within 12% of the measured one in two of them, but three times too small in YFe₂, and in 29 crystals whose d ln m/d ln V was 1 or more, another meta-GGA found no magnetic order in half, and typically differed by a factor of two in the rest."}, "notes": ["The remaining notes are on the crystal's structure and ground state.", "r²SCAN puts the magnetic metals Cr, Fe and Co too low in energy beside many of their compounds, so one that has been made can seem unstable, most of all where that element is among its competing phases.", "r²SCAN can give a metal moments that are too large, or that the real one lacks, and can choose the wrong order."], "values": {"log_moment_slope_with_log_volume": 2.28, "hydrostatic_bulk_modulus_GPa": 145}, "structure": {"cell": {"a": 3.168, "b": 5.792, "c": 5.163}, "sites": [["Mn", "2a", 0, 0.0458, 0], ["Fe", "2b", 0.5, 0.4452, -0.0047], ["P", "2a", 0, 0.3271, 0.6898], ["P", "2b", 0.5, 0.1858, 0.3104]], "relaxed_in": "r²SCAN", "starting_structure": "a calculated one from the Materials Project"}, "ground_state": {"method": "r²SCAN", "program": "dft", "energy_above_hull_meV_per_atom": 4, "magnetic_order": "antiferromagnetic"}, "notes_on_the_results": {"notes": ["With 2% less and more volume (steps of 0.02 in ln V), and the shape and atoms relaxed, in the same magnetic order, the pressure changes by +3.10 and −2.70 GPa, which is a bulk modulus of 145 GPa. Each 1% of volume changes a by 0.44%, b by 0.26% and c by 0.29%.", "The integral of the spin density's size, which is 0.98 μB per atom, changes by −4.43% when squeezed and by +4.69% when stretched, so d ln m/d ln V is 2.28."]}, "run_times": {"this_property": ["r²SCAN relaxation in a fixed cell, 6 runs (16 atoms, 462 k-points, spin-polarised): from 50 s (3 steps) to 81 s (4 steps) on 16 vCPUs, summing to 6.3 min."]}}